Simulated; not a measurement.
{"formula": "Rb3Ag2HgCl9", "space_group": "P-3m1", "property": "orbital make-up of the electronic states", "method": {"name": "r²SCAN+rVV10, with Löwdin's projections of the states", "program": "our DFT code", "known_error": "In our tests on 61 crystals, our DFT code and VASP agreed within 0.05 eV on a centre and 1 point on a share nine times in ten, but another choice of orbitals often changes a share by 10 to 60% of itself, and typically moves a centre by 0.1 eV, or by 0.3 for an early metal's d and 0.7 for a metal's p."}, "notes": ["Our DFT code projects the states on free atoms' orbitals, made orthogonal by Löwdin's method, and our own script averages over energy, so counts and shares are approximate.", "A shell's centre is the mean energy of the middle 80% of its filled states, over all its element's atoms, and its marks are the means around their 10% and 90% points. Its count includes its share of the bonds, so a formally empty shell has one too.", "Energies are from the Fermi level, and states are counted down to −12 eV, or −17 for Rb 4p, Hg 5d and Cl 3p. A shell may have gaps between its marks, so its centre is a mean and needn't be a level. Weight in a distant band can pull a mark far out, and the centre too.", "Densities of states are of both spins, and are converged to about 5%, except beside narrow peaks and in dips. Those at the Fermi level are averaged over about 0.1 eV, so beside a steep edge they take in its tail.", "The empty d shell of Rb isn't projected on, though those of Ca, Sr and Ba are. So the other atoms' figures take in part of that weight, and can read up to about a fifth higher than they would beside one of those three.", "The rest of the states lies in shells that aren't named, such as most elements' outer s, or in no orbital, as between the atoms. Most metals' empty p shells aren't projected on, so their neighbours' counts and shares take in part of that weight.", "These states are calculated without spin–orbit coupling, which would split Hg 5d and Rb 4p.", "The remaining notes are on the crystal's structure and ground state.", "By the formula's charges, there are holes on its Ag, its Hg or its anions, which r²SCAN+rVV10 may spread too far. So the real crystal may have moments or a gap, as most other salts with such holes do in our calculations."], "values": {"filled_shells": {"Rb 4p": {"electrons_per_atom": 6.0, "centre_eV": -9.71, "lower_mark_eV": -9.8, "upper_mark_eV": -9.7}, "Ag 4d": {"electrons_per_atom": 9.5, "centre_eV": -3.56, "lower_mark_eV": -5.0, "upper_mark_eV": -1.5}, "Hg 5d": {"electrons_per_atom": 9.9, "centre_eV": -6.37, "lower_mark_eV": -6.8, "upper_mark_eV": -4.3}, "Cl 3p": {"electrons_per_atom": 5.6, "centre_eV": -2.42, "lower_mark_eV": -4.9, "upper_mark_eV": -1.3}}, "states_at_the_fermi_level_per_eV_per_atom": 0.21, "mean_states_per_eV_per_atom_in_ranges_from_the_fermi_level": {"−1.5 to 0 eV": 0.41, "−0.3 to 0 eV": 0.2, "0 to 0.3 eV": 0.24, "0 to 1.5 eV": 0.089}, "shares_at_the_fermi_level_percent": {"Cl 3p": 62, "Ag 4d": 32, "Hg 5d": 2, "the rest": 3}, "states_at_the_fermi_level_per_eV_per_atom_of_its_element": {"Ag 4d": 0.51, "Hg 5d": 0.079, "Cl 3p": 0.22}}, "structure": {"cell": {"a": 7.226, "c": 8.854}, "sites": [["Rb", "1a", 0, 0, 0], ["Rb", "2d", "1/3", "2/3", 0.3318], ["Ag", "2d", "1/3", "2/3", 0.8396], ["Hg", "1b", 0, 0, 0.5], ["Cl", "3e", 0.5, 0, 0], ["Cl", "6i", 0.1686, 0.8314, 0.6705]], "relaxed_in": "r²SCAN+rVV10", "starting_structure": "a calculated one from the Alexandria database"}, "ground_state": {"method": "r²SCAN+rVV10", "program": "our DFT code", "energy_above_hull_meV_per_atom": 20, "magnetic_order": "none"}, "notes_on_the_results": {"notes": ["Within 1.5 eV of the Fermi level the density of states, per eV and atom and averaged over about 0.1 eV, is highest (1.72) at the lower end of that range. Within 1.5 eV of the Fermi level it is lowest (0.000) at +1.15 eV.", "The remaining notes are on the crystal's structure and ground state.", "The ground state's Fermi level lies about 0.6 eV below a gap of about 1.1 eV, with 2 holes between them for every 15 atoms."]}, "run_times": {"this_property": ["Our DFT code, r²SCAN+rVV10 single point with density of states (15 atoms, 144 k-points, 968-point k-mesh for the density of states): 40 s on 16 vCPUs (Intel Xeon)."]}}